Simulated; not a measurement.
{"material": "amorphous Sn₆₉Zn₁₆Ga₁₅ oxide", "family": "amorphous oxide semiconductors", "design": {"base": "Sn", "second": "Ga", "second_percent": 15, "third": "Zn", "third_percent": 16, "fourth": null, "fourth_percent": 0}, "nominal_atomic_percent": {"Ga": 5.42, "O": 63.83, "Sn": 24.95, "Zn": 5.79}, "method": "One cell of this glass, which learned potentials quenched from the melt and DFT then relaxed. One cell's values scatter about the glass's. Springs kept the hot anions from pairing. So fast a quench leaves more disorder than a real glass has, and the composition may really crystallise or unmix. VASP then calculated the cells in r²SCAN+rVV10 at one k-point, without spin. A cell counts as relaxed if no force is over 0.15 eV/Å. A learned potential proposes how the ions follow a strain or a field, and directions in which it slides are pinned. That can leave one cell's modulus a fifth too high. The moduli are Voigt's averages, an upper bound. Neighbours are counted within 1.32 times the cation's usual distance to its three nearest anions, and their means are over the cations. The mean bond length averages each kind of bond's median. The formation energy is from the elements' crystals and molecules, whose runs had their own cutoff and k-meshes, with no correction. The electrons' responses are plain r²SCAN's. ε∞ is from our DFT code, by perturbation theory on a 3×3×3 mesh, with the cells as VASP had relaxed them. The ions' part of κ is VASP's, with Born charges from a finite field at one k-point. The spectrum is VASP's, of independent electrons on a 3×3×3 mesh, with the empty bands raised by HSE06's shift. Tauc's line is fitted where α is 30,000 to 200,000 per cm, and no gap is given where it ends well below the cells' lowest transitions. The index is at 633 nm, from our DFT code's ε∞, with that spectrum's dispersion.", "check_against_measurements": {"summary": "Against measurements on dense films and bulk glasses of oxides and oxynitrides, this method's mean error, and its root-mean-square error in a change, were: density 1% low and 5% (45 cases); Young's modulus 18% low and 21% (29 cases); index 1% high and 3% (34 cases); dielectric constant κ 3% low and 37% (76 cases); Tauc gap 13% low and 23% (31 cases, and 1 with no value). Over amorphous materials of all sorts, they were 1% high and 2% for 50 bond lengths, and 1% high and 13% for 53 coordination numbers. No formation energy or thermal conductivity was compared. Those cases had ε∞ from VASP's finite field at one k-point, so the index and κ with our DFT code's ε∞ haven't been compared with measurements.", "properties": {"density": {"bar": "met", "least_change_taken_as_resolved": "12%"}, "Young's modulus": {"bar": "missed, with an error in a change of 21% (23% among films), against a bar of 11% and 64% for predicting no change", "least_change_taken_as_resolved": "26%"}, "refractive index": {"bar": "missed, with an error in a change of 4.1% among films, against a bar of 3.5% and 19% for predicting no change", "least_change_taken_as_resolved": "7%"}, "dielectric constant κ": {"bar": "missed, with an error in a change of 37% (45% among films), against a bar of 15% and 90% for predicting no change", "least_change_taken_as_resolved": "57%"}, "mean bond length": {"bar": "missed, with an error in a change of 2.7% among films, against a bar of 2% and 22% for predicting no change", "least_change_taken_as_resolved": "4%"}, "mean coordination number": {"bar": "missed, with an error in a change of 13% (15% among films), against a bar of 10% and 69% for predicting no change", "least_change_taken_as_resolved": "17%"}}}, "atoms_in_the_cell": {"Ga": 4, "O": 64, "Sn": 26, "Zn": 6}, "density_g_per_cm3": 6.29, "youngs_modulus_gpa": 119.594, "mean_coordination": 5.528, "mean_bond_length_angstrom": 2.053, "formation_energy_ev_per_atom": -1.74, "static_dielectric_constant": 13.775, "refractive_index": 2.107, "bulk_modulus_gpa": 102.6, "shear_modulus_gpa": 45.796, "electronic_dielectric_constant": 4.212, "hse06_gap_between_levels_at_gamma_ev": 2.069, "failures": [], "structure_from_the_learned_potential": {"cubic_cell_side_angstrom": 10.824, "positions_angstrom": {"Ga": [[0.769, 2.749, 8.788], [5.156, 8.063, 1.445], [4.242, 6.934, 4.582], [3.44, 6.205, 0.007]], "O": [[7.714, 2.593, 8.79], [2.977, 10.794, 3.405], [2.502, 0.021, 0.027], [0.769, 9.213, 2.037], [3.63, 8.649, 5.335], [6.947, 8.912, 6.133], [9.454, 3.528, 4.15], [0.086, 1.591, 7.439], [6.466, 3.007, 1.688], [3.287, 4.895, 1.355], [4.958, 7.626, 7.549], [2.722, 7.12, 3.49], [2.75, 6.402, 6.072], [5.901, 6.459, 5.459], [4.887, 1.873, 8.061], [5.479, 7.522, 3.161], [9.658, 4.086, 6.809], [2.233, 10.477, 7.978], [8.418, 6.579, 5.336], [4.851, 9.979, 8.529], [5.059, 0.621, 10.602], [8.139, 8.604, 3.1], [1.223, 4.508, 4.076], [7.263, 0.095, 8.05], [9.75, 6.973, 0.209], [0.525, 1.249, 1.965], [3.835, 2.08, 2.297], [8.532, 1.103, 2.651], [6.48, 9.156, 0.74], [6.528, 5.643, 8.189], [0.172, 6.405, 5.769], [7.412, 8.221, 9.093], [0.367, 1.533, 4.53], [2.593, 2.463, 9.22], [1.781, 6.866, 0.759], [3.31, 5.393, 9.159], [10.792, 1.243, 9.887], [0.58, 9.472, 4.932], [8.844, 6.117, 2.557], [9.819, 9.388, 7.705], [4.337, 4.326, 6.787], [5.27, 0.372, 5.816], [3.644, 9.04, 1.445], [5.989, 2.448, 4.593], [3.267, 7.957, 9.831], [4.068, 4.948, 4.245], [7.055, 3.592, 6.574], [9.183, 9.819, 1.091], [7.924, 4.904, 10.281], [1.48, 4.063, 7.238], [1.134, 7.145, 8.25], [5.308, 3.654, 10.274], [5.252, 6.585, 0.391], [10.682, 4.341, 9.365], [9.112, 2.952, 0.644], [0.29, 9.208, 9.989], [9.101, 6.337, 8.075], [5.584, 0.016, 2.814], [0.303, 4.479, 1.699], [8.318, 1.109, 5.886], [6.952, 4.771, 3.703], [0.215, 6.952, 3.308], [7.672, 0.708, 0.064], [3.027, 2.314, 5.261]], "Sn": [[7.234, 6.775, 3.705], [9.742, 4.909, 0.354], [0.158, 5.567, 7.612], [1.913, 8.859, 0.284], [9.915, 2.287, 5.826], [3.113, 7.065, 8.024], [9.889, 5.512, 4.328], [7.144, 7.174, 7.076], [1.0, 10.755, 3.458], [4.182, 3.663, 8.661], [0.336, 10.59, 8.493], [8.134, 4.424, 8.166], [6.554, 10.106, 9.724], [4.974, 9.408, 6.591], [3.552, 0.593, 9.138], [1.511, 7.762, 4.971], [5.756, 4.37, 5.239], [7.13, 2.756, 10.707], [6.589, 1.637, 6.943], [9.83, 8.044, 1.955], [7.429, 10.345, 2.151], [4.351, 1.339, 4.189], [2.645, 4.214, 5.564], [3.965, 0.239, 1.492], [9.729, 0.99, 0.796], [1.784, 5.688, 2.416]], "Zn": [[4.686, 3.641, 1.497], [7.591, 2.835, 3.239], [8.438, 10.105, 6.662], [0.312, 2.911, 3.009], [6.708, 6.515, 10.001], [9.607, 8.038, 9.264]]}}, "structure_relaxed_by_dft": {"cubic_cell_side_angstrom": 10.807, "positions_angstrom": {"Ga": [[0.768, 2.755, 8.776], [5.145, 8.054, 1.448], [4.226, 6.917, 4.578], [3.432, 6.199, 0.007]], "O": [[7.715, 2.584, 8.78], [2.976, 10.761, 3.414], [2.495, 0.03, 0.028], [0.76, 9.206, 2.039], [3.594, 8.633, 5.366], [6.926, 8.893, 6.11], [9.433, 3.517, 4.129], [0.088, 1.592, 7.412], [6.463, 2.976, 1.702], [3.286, 4.891, 1.361], [4.964, 7.607, 7.548], [2.698, 7.122, 3.493], [2.748, 6.369, 6.07], [5.887, 6.442, 5.456], [4.888, 1.869, 8.048], [5.467, 7.523, 3.168], [9.646, 4.077, 6.794], [2.237, 10.47, 7.948], [8.408, 6.572, 5.315], [4.836, 9.957, 8.529], [5.057, 0.63, 10.593], [8.133, 8.585, 3.094], [1.211, 4.497, 4.078], [7.251, 0.09, 8.024], [9.742, 6.966, 0.196], [0.544, 1.239, 1.95], [3.828, 2.082, 2.302], [8.554, 1.073, 2.669], [6.471, 9.146, 0.737], [6.514, 5.622, 8.18], [0.167, 6.381, 5.762], [7.398, 8.212, 9.076], [0.377, 1.531, 4.524], [2.597, 2.469, 9.216], [1.762, 6.859, 0.761], [3.305, 5.39, 9.135], [10.772, 1.252, 9.863], [0.562, 9.458, 4.936], [8.82, 6.081, 2.514], [9.808, 9.366, 7.667], [4.331, 4.304, 6.771], [5.264, 0.366, 5.805], [3.631, 9.031, 1.445], [5.983, 2.438, 4.586], [3.261, 7.953, 9.817], [4.052, 4.926, 4.227], [7.052, 3.59, 6.562], [9.163, 9.794, 1.061], [7.906, 4.897, 10.277], [1.475, 4.055, 7.243], [1.13, 7.167, 8.21], [5.305, 3.656, 10.262], [5.252, 6.567, 0.4], [10.655, 4.35, 9.363], [9.101, 2.949, 0.66], [0.291, 9.208, 9.961], [9.078, 6.332, 8.05], [5.581, 0.014, 2.809], [0.321, 4.466, 1.692], [8.305, 1.104, 5.857], [6.931, 4.769, 3.683], [0.194, 6.944, 3.304], [7.662, 0.712, 0.062], [3.019, 2.295, 5.263]], "Sn": [[7.224, 6.763, 3.688], [9.716, 4.911, 0.381], [0.156, 5.567, 7.611], [1.903, 8.852, 0.284], [9.897, 2.288, 5.805], [3.11, 7.065, 8.01], [9.869, 5.495, 4.315], [7.124, 7.16, 7.068], [1.0, 10.737, 3.461], [4.184, 3.661, 8.647], [0.334, 10.581, 8.458], [8.128, 4.414, 8.16], [6.549, 10.097, 9.705], [4.963, 9.395, 6.592], [3.547, 0.601, 9.128], [1.494, 7.748, 4.99], [5.745, 4.359, 5.223], [7.122, 2.759, 10.698], [6.579, 1.635, 6.914], [9.82, 8.034, 1.938], [7.424, 10.328, 2.145], [4.346, 1.325, 4.185], [2.635, 4.194, 5.563], [3.956, 0.246, 1.492], [9.723, 0.988, 0.792], [1.785, 5.68, 2.418]], "Zn": [[4.693, 3.648, 1.514], [7.603, 2.818, 3.238], [8.427, 10.086, 6.625], [0.333, 2.899, 2.993], [6.701, 6.51, 9.988], [9.581, 8.039, 9.244]]}}, "run_times": ["r²SCAN response to a field in our DFT code, 4 runs (100 to 102 atoms): 27 to 30 s each on one H100."]}